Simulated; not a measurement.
{"formula": "Ru3Al2Si3", "space_group": "P-1", "property": "point defect", "of": {"defect": "Al on Ru's site", "site": ["Ru", "2i", 0.3683, 0.0269, 0.2343]}, "method": {"name": "HSE06 supercell at one k-point, with the atoms held where r²SCAN left them after a search in PBEsol, and corrected for its size", "program": "VASP 6.6.1, with our DFT code for the band gap and the permittivities, and pydefect 0.10.1 for the correction"}, "notes": ["Charges from +1 to −1 were calculated, in a supercell of 80 atoms whose images lie 10.5 Å apart. There, at one mean-value k-point, away from Γ, VASP relaxed 13 defect structures with PBEsol, and then, with r²SCAN, the best at each charge that the defect held. A relaxation stops, often at its first step in the second functional, once it is predicted to gain under 4 meV more in the first or 8 meV in the second, and that gain is counted. One that runs out of steps may have up to 50 meV left. The size correction (after Kumagai and Oba) uses a static permittivity of 35 to 43 by axis, from our DFT code's perturbation theory with r²SCAN. That functional gives this crystal a direct gap of only 0.19 eV, so the permittivity is a rough one, from a coarse k-mesh that avoids the points of high symmetry. Of three sites it is on the one that is lowest at a charge of +1, by 0.02 and 0.31 eV in PBEsol. Its other charges were started only there, and on another site its levels may differ.", "Only the nearest neighbours are listed, so longer bonds may be left out.", "The remaining notes are on the crystal's structure and ground state.", "In an intermetallic compound, boride, carbide or silicide of a transition metal, the gap in r²SCAN can be too wide as well as too narrow."], "caution": "Some of these results are doubtful; see the notes after them.", "structure": {"cell": {"a": 4.756, "b": 6.635, "c": 7.817, "alpha": 102.7, "beta": 106.35, "gamma": 100.59}, "sites": [["Ru", "2i", 0.0399, 0.2886, 0.4217], ["Ru", "2i", 0.1372, 0.32, 0.0571], ["Ru", "2i", 0.3683, 0.0269, 0.2343], ["Al", "2i", 0.048, 0.643, 0.2681], ["Al", "2i", 0.4219, 0.6749, 0.0592], ["Si", "2i", 0.1891, 0.9771, 0.8884], ["Si", "2i", 0.2657, 0.0253, 0.5227], ["Si", "2i", 0.4589, 0.5848, 0.6484]], "relaxed_in": "r²SCAN", "starting_structure": "a guess, made by putting other elements into another crystal's structure, and relaxing or resizing it with learned potentials"}, "values": {"host_band_gap_eV": 0.6, "stable_charges": [1, 0], "further_charges_may_be_stable": true, "transition_levels": [{"charges": "+1/0", "above_valence_band_eV": null, "below_conduction_band_eV": null}]}, "ground_state": {"method": "r²SCAN", "program": "our DFT code", "energy_above_hull_meV_per_atom": 0, "magnetic_order": "none"}, "notes_on_the_results": {"notes": ["VASP then ran HSE06 on two of the defect's structures and on the perfect cell, with the atoms held. Those are the states that were stable in r²SCAN or might become so, and the hybrid hasn't tested any other charge. The valence-band top is the perfect cell's highest level, moved by r²SCAN's step from its k-point to the true top, and the gap of 0.6 eV is HSE06's by our DFT code.", "A carrier that is widely spread in r²SCAN isn't shown to be localised in the hybrid. In so small a cell its exchange with itself and the size correction then make its level too deep, so that isn't settled.", "As the Fermi level rises through the gap, the defect's charge goes from +1 to 0. (+1/0) isn't settled, and came out 0.30 eV above the valence-band top and 0.30 eV below the conduction-band bottom. No negative state was found to be stable in the gap.", "Counting from the valence-band top, the study from r²SCAN's energies, in the same gap, has (+1/0) at 0.45 eV.", "At a charge of +1, it has 6 Si at 2.45 to 2.84 Å, 3 Ru at 2.62 to 2.77 Å and 2 Al at 2.64 to 2.94 Å, where Ru had 6 Si at 2.33 to 2.55 Å, 2 Al at 2.53 to 2.82 Å and 2 Ru at 2.83 to 2.96 Å, and lies 0.3 Å off the site. At a charge of 0, with one unpaired electron and 50% of the atoms' spin on six Ru, it has 6 Si at 2.44 to 2.76 Å, 2 Al at 2.62 to 2.95 Å and 3 Ru at 2.63 to 2.79 Å, where Ru had 6 Si at 2.33 to 2.55 Å, 2 Al at 2.53 to 2.82 Å and 2 Ru at 2.83 to 2.96 Å, and lies 0.3 Å off the site.", "This method has missed carriers that trap themselves on low-spin Co in its oxides, so it may miss one on Ru here, and a level near a band edge may in truth be deeper. At a charge of −1 the extra electrons spread widely from each of the search's usual starting structures that settled in PBEsol, whose conduction band lies too low. A DX centre isn't ruled out."], "on_the_method": {"known_error": "This sort of defect wasn't checked systematically, but donors' levels deeper than 0.1 eV were 0.3 eV from measured ones on average, and anion vacancies' 0.5 eV."}}, "run_times": {"this_property": ["Our DFT code, r²SCAN single point (16 atoms, 45 k-points): 10 s on 4 vCPUs (AMD EPYC).", "Our DFT code, HSE06 single point with band energies, 2 runs (16 atoms, 72 k-points): 4.1 min (bands at 5 k-points) and 4.9 min (bands at 7 k-points) on 16 vCPUs (AMD EPYC).", "Our DFT code, r²SCAN single point with band energies (16 atoms, 96 k-points, bands at 4 k-points): 7 s on 16 vCPUs (AMD EPYC).", "Our DFT code, r²SCAN DFPT permittivity and Born charges with their ground state (16 atoms, 45 k-points): 2.4 min on 16 vCPUs (AMD EPYC).", "Our DFT code, r²SCAN DFPT Γ-point phonons with their ground state (16 atoms, 45 k-points): 44 s on 16 vCPUs (AMD EPYC).", "pydefect, finite-size charge corrections, 14 runs: 2 to 3 s each on 4 vCPUs (AMD EPYC), summing to 40 s.", "Its runs, timed or not, include those on the perfect crystal, and the semilocal search for the defect's structures."]}}